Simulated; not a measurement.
{"material": "amorphous Mo₇₂Ti₁₆Si₁₂", "nominal_atomic_percent": {"Mo": 72.0, "Si": 12.0, "Ti": 16.0}, "how_its_cells_were_made": "The learned potential PET-MAD-S 1.6 cooled 6 melts of about 100 atoms (starting temperature 2500 K) at 27 to 84 K/ps, with its pressure corrected to DFT's, to 45% of their starting temperature, and then to 300 K in a few ps. VASP, in r²SCAN at one k-point, without spin, then relaxed each glass's atoms and volume at 0 K. So fast a quench leaves more disorder than a real glass has, and the composition may really crystallise or unmix.", "cell": "Number 4 of 6. One cell's values scatter about the glass's.", "atoms_in_the_cell": {"Mo": 72, "Si": 12, "Ti": 16}, "structure": {"method": "A learned potential's quench, relaxed in r²SCAN by VASP.", "cubic_cell_side_angstrom": 11.641, "positions_angstrom": {"Mo": [[4.06, 8.1, 5.07], [0.9, 5.21, 3.77], [5.6, 0.53, 8.65], [6.5, 1.77, 5.75], [4.6, 3.85, 2.03], [2.06, 9.35, 6.56], [11.57, 10.94, 6.31], [11.22, 1.66, 1.37], [4.53, 11.32, 10.75], [8.42, 8.54, 3.78], [9.3, 0.73, 6.24], [4.59, 4.43, 11.15], [2.02, 4.7, 10.32], [7.03, 4.99, 1.1], [7.83, 1.77, 8.23], [8.37, 6.26, 5.56], [9.29, 10.7, 1.96], [0.9, 9.11, 11.08], [6.29, 11.34, 1.52], [7.29, 7.2, 8.19], [3.84, 1.56, 6.83], [9.95, 6.27, 1.34], [6.02, 6.91, 3.57], [2.47, 11.47, 8.2], [10.39, 4.74, 10.2], [3.52, 7.87, 2.47], [4.57, 4.12, 6.2], [2.51, 5.34, 1.41], [3.33, 1.98, 9.93], [1.59, 2.96, 3.1], [7.15, 11.14, 4.37], [9.08, 3.56, 0.83], [0.33, 6.57, 11.14], [4.72, 10.69, 6.21], [9.11, 2.06, 10.38], [10.06, 3.08, 8.0], [0.59, 5.03, 8.27], [11.61, 7.58, 6.63], [3.13, 9.39, 9.69], [3.21, 7.25, 11.18], [4.16, 2.55, 4.25], [4.32, 7.98, 7.65], [11.49, 0.54, 3.76], [3.7, 5.47, 4.05], [0.15, 4.37, 1.03], [4.23, 1.45, 1.03], [5.37, 3.03, 8.64], [11.09, 4.97, 5.99], [2.14, 0.7, 2.23], [10.34, 7.74, 8.97], [5.95, 6.86, 10.51], [1.2, 2.1, 7.93], [9.98, 8.95, 11.3], [8.86, 10.37, 8.7], [4.75, 5.63, 8.59], [0.34, 10.46, 1.63], [5.52, 9.18, 0.12], [2.03, 0.78, 5.25], [2.35, 10.11, 3.91], [11.21, 2.4, 5.55], [9.34, 5.66, 7.91], [1.6, 0.26, 10.98], [5.46, 9.48, 3.23], [7.05, 4.38, 7.2], [11.5, 9.3, 4.23], [10.9, 0.69, 8.49], [2.55, 6.24, 6.53], [7.65, 11.06, 10.93], [8.71, 6.41, 10.82], [1.12, 7.73, 1.9], [1.73, 7.37, 8.84], [8.91, 1.56, 3.57]], "Si": [[8.26, 5.98, 3.07], [5.06, 6.43, 1.2], [7.19, 11.1, 6.89], [2.15, 2.81, 0.52], [8.5, 1.15, 1.01], [9.54, 10.74, 4.45], [1.66, 7.56, 4.49], [8.75, 3.28, 5.64], [5.76, 6.34, 6.11], [10.34, 8.54, 2.1], [7.73, 8.67, 10.26], [2.96, 3.86, 8.11]], "Ti": [[6.62, 2.19, 2.6], [0.19, 9.88, 8.75], [4.54, 0.15, 3.68], [3.13, 10.12, 1.13], [10.49, 11.49, 11.08], [7.41, 4.4, 9.89], [7.63, 8.09, 1.28], [9.32, 9.05, 6.38], [10.61, 6.85, 3.96], [5.94, 9.65, 8.75], [10.03, 4.01, 3.42], [6.6, 8.73, 5.89], [6.36, 2.03, 11.24], [1.97, 3.61, 5.76], [6.65, 4.35, 4.33], [0.15, 2.53, 10.49]]}}, "density": {"method": "The volume that VASP's r²SCAN gave after the learned potential's quench.", "known_error": "Against 31 measured amorphous metals it was 3% high on average, and its root-mean-square error in a change was 9%.", "g_per_cm3": 8.43}, "resistivity": {"method": "Calculated by the Kubo–Greenwood formula, in r²SCAN without spin, by our plane-wave PAW DFT code, at 500 eV on a shifted 3×3×3 mesh. The formula's delta function is broadened to a half-width of 0.1 eV at 1/e of its height. The conductivity is averaged over the axes. The structure is VASP's relaxed one, with no thermal motion, so the temperature enters only by the Fermi function. Spin–orbit coupling, localisation beyond the cell, and a real sample's impurities, voids and surfaces are left out.", "known_error": "It narrowly missed our bar on 93 measured amorphous metals with under 40% of Mn, Fe and Co. It was about 10% low on average, and the root-mean-square error of the logarithm was 26% (32% among films), against 53% for one constant. By a split made afterwards, the 71 that are based on transition metals give 21% against 28%, with 83% of clearly different pairs in the right order, where our bar is 85%. All ten that measure over 300 µΩ cm came out at 0.4 to 0.7 of that. Only one of the 93 held nitrogen, and none was a boride or phosphide of an early transition metal.", "at_300_k_microohm_cm": 130.0, "at_other_broadenings_microohm_cm": {"0.05 eV": 137.0, "0.2 eV": 130.0, "0.4 eV": 125.0}, "notes_on_the_results": {"cautions": ["Among the checked alloys that were calculated at 100 to 200 µΩ cm, one constant did as well as this method (22%), so a small difference from another such alloy may not be real."]}}, "density_of_states": {"method": "Our sums over the same levels, in r²SCAN without spin, by our plane-wave PAW DFT code, each broadened by exp(−x²/s²) with s = 0.15 eV, and counting both spins.", "known_error": "It wasn't checked against measurements. A measured Sommerfeld coefficient is larger than the bare one, by the electrons' coupling to vibrations and spins.", "at_the_fermi_level_per_ev_and_atom": 0.8}, "run_times": ["r²SCAN ground state and Kubo–Greenwood sums in our DFT code (100 atoms): 262 s on 16 vCPUs (AMD EPYC)."]}